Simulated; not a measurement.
{"formula": "NaPtPaS3", "space_group": "Cmcm", "property": "spin–orbit splittings at the band edges", "method": {"name": "r²SCAN with spin–orbit coupling", "program": "dft", "known_error": "In our tests on 11 semiconductors with no atom heavier than tellurium, r²SCAN's split-off energies were typically 5% under the measured ones (in Carrier and Wei, arXiv:cond-mat/0403409), while its gaps are usually too narrow, and its spin splittings have had only one test against measurement (Sakano et al., arXiv:1205.3005)."}, "notes": ["The bands, and so the gap, were made self-consistent with spin–orbit coupling, with no atom moved.", "The crystal has an inversion, which with time reversal keeps every level twofold, so no band's spins are split.", "Coordinates of k are in the reciprocal axes of the conventional cell.", "The remaining notes are on the crystal's structure and ground state.", "Few compounds of Pa have been made, so a missing competing phase is likelier than usual.", "The ground state's two gaps alone don't show whether spin–orbit coupling has inverted the bands.", "With spin–orbit coupling a gap in r²SCAN is usually too narrow, unless the bands are inverted, so it needn't be nearer the real one than the gap without."], "caution": "Some of these results are doubtful; see the notes after them.", "values": {"r²SCAN_gap_without_the_coupling_eV": 0.62, "r²SCAN_gap_with_the_coupling_eV": 0.46, "valence_top_at": "Γ", "conduction_bottom_at": "near k = (0.5, 0, 0.5)", "valence_spin_splitting_meV": 0, "valence_spin_splitting_coefficient_α_eV_Å": 0, "conduction_spin_splitting_meV": 0, "conduction_spin_splitting_coefficient_α_eV_Å": 0}, "structure": {"cell": {"a": 3.927, "b": 13.065, "c": 10.081}, "sites": [["Na", "4c", 0, 0.2443, 0.25], ["Pt", "4c", 0, 0.5293, 0.25], ["Pa", "4a", 0, 0, 0], ["S", "4c", 0, 0.918, 0.25], ["S", "8f", 0, 0.3634, 0.5573]], "relaxed_in": "r²SCAN", "starting_structure": "a calculated one from the Alexandria database"}, "ground_state": {"method": "r²SCAN", "program": "dft", "energy_above_hull_meV_per_atom": 71, "magnetic_order": "none"}, "notes_on_the_results": {"notes": ["In so narrow a gap the coupling may have inverted the bands, which this calculation doesn't check.", "Without the coupling, neither edge is a threefold level that lies clear of the other bands, so no split-off energy is given.", "The remaining notes are on the crystal's structure and ground state.", "At its size, the gap in r²SCAN is typically 20 to 40% too narrow, by our tests, and can be under half the real one."]}, "run_times": {"this_property": ["r²SCAN+SOC single point with band energies (12 atoms, 81 k-points, with a search for the band edges over many further k-points): 18 s on 16 vCPUs (Intel Xeon)."]}}